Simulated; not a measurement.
{"formula": "C10H6N2O4", "space_group": "P-1", "property": "band gap under pressure", "method": {"name": "r²SCAN+rVV10, from cells of slightly less and more volume with the shape and atoms relaxed, at 0 K", "program": "dft", "known_error": "In our tests of r²SCAN on nine mostly stiff crystals without moments, the gap's dE/d ln V was on average 1.0 eV from the measured one and its dE/dP 7 meV per GPa, though a soft crystal's error per GPa can be many times that."}, "notes": ["Its molecules, chains or layers are only weakly bound to one another, so the modulus, and any slope per GPa, is rough.", "The remaining notes are on the crystal's structure and ground state.", "In a crystal of molecules, the gap in r²SCAN+rVV10 was typically 35 to 45% narrower than by G₀W₀ in our tests."], "caution": "Some of these results are doubtful; see the notes after them.", "structure": {"cell": {"a": 7.494, "b": 7.036, "c": 9.085, "alpha": 111.64, "beta": 104.01, "gamma": 91.12}, "sites": [["C", "2i", 0.0243, 0.192, 0.2433], ["C", "2i", 0.0602, 0.3358, 0.177], ["C", "2i", 0.0997, 0.2274, 0.4065], ["C", "2i", 0.1722, 0.5161, 0.2766], ["C", "2i", 0.2165, 0.4107, 0.5133], ["C", "2i", 0.2526, 0.5579, 0.4452], ["C", "2i", 0.3006, 0.468, 0.6851], ["C", "2i", 0.3696, 0.7424, 0.5438], ["C", "2i", 0.417, 0.6471, 0.7798], ["C", "2i", 0.4511, 0.7816, 0.7063], ["H", "2i", 0.0009, 0.6967, 0.952], ["H", "2i", 0.0692, 0.1127, 0.4519], ["H", "2i", 0.0653, 0.95, 0.8345], ["H", "2i", 0.2041, 0.6288, 0.2285], ["H", "2i", 0.3965, 0.8512, 0.4907], ["H", "2i", 0.4818, 0.6819, 0.908], ["O", "2i", 0.2071, 0.159, 0.6979], ["O", "2i", 0.293, 0.4278, 0.9242], ["O", "2i", 0.3349, 0.0112, 0.0551], ["O", "2i", 0.4021, 0.9061, 0.2556], ["N", "2i", 0.2648, 0.3424, 0.7747], ["N", "2i", 0.4203, 0.0322, 0.1943]], "relaxed_in": "r²SCAN+rVV10", "starting_structure": "a measured one from the Crystallography Open Database"}, "values": {"gap_slope_with_pressure_meV_per_GPa": -111, "gap_slope_with_log_volume_eV": 1.23, "least_direct_gap_slope_with_log_volume_eV": 0.74, "hydrostatic_bulk_modulus_GPa": 11.0}, "ground_state": {"method": "r²SCAN+rVV10", "program": "dft", "energy_above_hull_meV_per_atom": 511, "band_gap_eV": 2.16, "magnetic_order": "none"}, "notes_on_the_results": {"notes": ["With 2% less and more volume (steps of 0.02 in ln V), and the shape and atoms relaxed, the pressure changes by +0.24 and −0.20 GPa, which is a bulk modulus of 11.0 GPa. Each 1% of volume changes a by 0.24%, b by 0.68% and c by 0.13%, and the angles too.", "The r²SCAN+rVV10 gap changes by −23 meV when squeezed and by +26 meV when stretched, so dE/d ln V is 1.23 eV and dE/dP is −111.5 meV per GPa.", "The least direct gap changes by −13 meV when squeezed and by +17 meV when stretched, so its dE/d ln V is 0.74 eV and its dE/dP is −67.6 meV per GPa.", "A slope of under 1 eV in the volume is within the method's error, so even its sign is unsure.", "The remaining notes are on the crystal's structure and ground state.", "The crystal's relaxation moved far from the starting structure.", "Its volume ends 10% smaller and its cell's b ends 9% shorter than in the measured structure from which it began. The calculation leaves out thermal and zero-point expansion."]}, "run_times": {"this_property": ["r²SCAN+rVV10 relaxation in a fixed cell, 11 runs (44 atoms, 96 k-points): from 34 s (1 step) to 2.5 min (8 steps) on 16 vCPUs (Intel Xeon), summing to 17 min.", "r²SCAN+rVV10 single point with band energies, 3 runs (44 atoms, 36 k-points, bands at 55 k-points): 16 to 43 s each on 16 vCPUs (Intel Xeon), summing to 80 s.", "Together these used 4.9 vCPU-hours."]}}